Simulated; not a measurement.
{"formula": "Hf2Ir3Si", "space_group": "R-3m", "property": "relaxed structure and formation energy", "method": {"name": "r²SCAN", "program": "dft", "known_error": "On alloys and other crystals with few anions or none in our tests, it missed measured formation enthalpies by 0.05 eV per atom and volumes by 1.5% on average. Its competing phases and elements may have used any of our builds. Put on one zero, their energies agreed within 0.13 meV per atom in nine of ten, but about one magnetic run in fifty ended in another state."}, "notes": ["A learned potential took the relaxation's first steps, and DFT finished it. No distortion of lower symmetry was looked for, except any that an order of spins or orbitals brings, so the crystal may be unstable against one.", "The values with spin–orbit coupling rest on a further run, with no atom moved. All the others leave it out.", "The hull is built from a list of measured and predicted phases of these elements, in the same method. Most of those were relaxed by a learned potential and then loosely by DFT, which in a few left the potential's cell as it was.", "In our tests the cohesive energies of 22 transition metals missed by 0.4 eV per atom on average, and a compound carries its elements' errors in proportion.", "The states at the Fermi level are averaged over about 0.1 eV.", "The formation energy is relative to hcp Hf, fcc Ir and diamond Si.", "Our list of phases has no other structure of this formula, so none was compared."], "structure": {"cell": {"a": 5.331, "c": 11.657}, "sites": [["Hf", "6c", 0, 0, 0.3725], ["Ir", "9d", 0.5, 0, 0.5], ["Si", "3a", 0, 0, 0]], "relaxed_in": "r²SCAN", "before_relaxation": {"source": "a calculated one from the Alexandria database", "space_group": "R-3m", "cell": {"a": 5.355, "c": 11.752}, "sites": [["Hf", "6c", 0, 0, 0.3723], ["Ir", "9d", 0.5, 0, 0.5], ["Si", "3a", 0, 0, 0]]}}, "values": {"formation_energy_eV_per_atom": -0.976, "energy_above_hull_meV_per_atom": 65, "cohesive_energy_eV_per_atom": 7.44, "band_gap_eV": 0.0, "states_at_fermi_level_per_eV_per_atom": 0.44, "unenhanced_sommerfeld_coefficient_mJ_per_K2_per_mol_of_atoms": 1.03, "density_g_per_cm3": 16.7, "volume_Å3_per_atom": 15.94, "magnetic_order": "none", "formation_energy_with_spin_orbit_eV_per_atom": -0.98, "band_gap_with_spin_orbit_eV": 0.0, "states_at_fermi_level_with_spin_orbit_per_eV_per_atom": 0.47, "dimensions_of_bonding": 3, "is_polar": false, "nearest_neighbours_Å": {"Ir–Si": 2.48, "Hf–Ir": 2.85}, "neighbours": {"Hf": "9 Ir (3 at 2.85 and 6 at 3.05 Å), 4 Hf (1 at 2.97 and 3 at 3.21 Å) and 3 Si at 3.11 Å", "Ir": "2 Si at 2.48 Å, 4 Ir at 2.67 Å and 6 Hf (2 at 2.85 and 4 at 3.05 Å) [icosahedron]", "Si": "6 Ir at 2.48 Å and 6 Hf at 3.11 Å [icosahedron]"}, "lowest_mixture_of_other_formulas": [{"formula": "HfIr2", "space_group": "I4_1/amd", "share_of_atoms": 0.5, "formation_energy_eV_per_atom": -0.923, "structure_is_from": "OQMD"}, {"formula": "HfIrSi", "space_group": "Pnma", "share_of_atoms": 0.5, "formation_energy_eV_per_atom": -1.16, "structure_is_by_analogy": true}], "energy_above_that_mixture_meV_per_atom": 65}, "notes_on_the_results": {"notes": ["No lower state came from starting with parallel or opposed spins."]}, "run_times": {"relaxation_and_ground_state": ["The learned potential PET-MAD, first guess at the structure, which DFT may not use (6 atoms): 12 s on 4 vCPUs (AMD EPYC).", "r²SCAN single point, 10 runs: from 6 s (6 atoms, 7×7×7 k-mesh, light settings) to 23 s (12 atoms, 200 k-points, spin-polarised, light settings) on 4 vCPUs (AMD EPYC), summing to 2.0 min.", "r²SCAN single point, 2 runs (12 atoms, 200 k-points, spin-polarised, light settings): 12 to 14 s each on 16 vCPUs (AMD EPYC).", "r²SCAN relaxation (6 atoms, 500 k-points, 5 steps): 16 s on 4 vCPUs (AMD EPYC).", "r²SCAN single point with band energies (6 atoms, 8×8×8 k-mesh, bands at 247 k-points): 21 s on 4 vCPUs (AMD EPYC).", "r²SCAN single point with density of states (6 atoms, 6×6×6 k-mesh, 12×12×12 k-mesh for the density of states): 15 s on 4 vCPUs (AMD EPYC).", "r²SCAN+SOC single point with density of states (6 atoms, 6×6×6 k-mesh, 12×12×12 k-mesh for the density of states): 15 s on 16 vCPUs (AMD EPYC).", "Together these used 23 vCPU-minutes."]}}